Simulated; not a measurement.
{"formula": "NbV3Mo4", "space_group": "P4/mmm", "property": "Bader charges", "method": {"name": "r²SCAN, with Bader's analysis of the density", "program": "our DFT code", "known_error": "In our tests on over 100 crystals, our DFT code's and VASP's mean charges of an element differed by 0.01 e in the median, and by about 0.3 e at most, in perchlorates, where our DFT code's match a calculation with all the electrons."}, "notes": ["A Bader charge is not an oxidation state: in a salt it's usually smaller, and in an alloy it also counts how the atoms share the space.", "Our own script averages the atoms' charges, and gives any maximum of the density on a bond between two like atoms of a non-metal or metalloid to those atoms.", "Electrons between the atoms, as in an electride, count as an atom's unless the density has a maximum there."], "values": {"mean_charges_e": {"Nb": 0.49, "V": 0.66, "Mo": -0.62}, "mean_basin_volumes_Å3": {"Nb": 14.4, "V": 11.0, "Mo": 18.0}}, "structure": {"cell": {"a": 4.384, "c": 6.201}, "sites": [["Nb", "1a", 0, 0, 0], ["V", "1b", 0, 0, 0.5], ["V", "1c", 0.5, 0.5, 0], ["V", "1d", 0.5, 0.5, 0.5], ["Mo", "4i", 0, 0.5, 0.2554]], "relaxed_in": "r²SCAN", "starting_structure": "a calculated one from the Alexandria database"}, "ground_state": {"method": "r²SCAN", "program": "our DFT code", "energy_above_hull_meV_per_atom": 28, "magnetic_order": "none"}, "run_times": {"this_property": ["Our DFT code, r²SCAN single point with Bader charges (8 atoms, 720 k-points): 26 s on 4 vCPUs (AMD EPYC)."]}}